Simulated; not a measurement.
{"property": "capture of carriers at a defect's level", "host": "silicon", "formula": "Si", "space_group": "Fd-3m", "defect": "Sn on a site of Si next to an interstitial Ni", "symbol": "Sn_Si–Ni_i", "level": "(+1/0)", "series": ["Capture at the levels of Sn_Si–Ni_i in silicon", "Capture at the (+1/0) level of Sn_Si in silicon, alone and with a neighbouring defect", "Capture at the (+1/0) level of Ni_i in silicon, alone and with a neighbouring defect"], "method": "Every value is calculated by DFT, and not measured, in our plane-wave PAW DFT code. Each is under its method's name: the screened hybrid HSE06; DD-r²SCAN, which is r²SCAN with a share of 1/ε∞ = 0.089 of unscreened exact exchange; the middle-range hybrid HISS; or plain r²SCAN, whose gap is too narrow. The cell has 216 sites, on r²SCAN's lattice, with a shifted 2×2×2 k-mesh and smooth cutoffs centred on 360 eV (HSE06 and HISS) and 480 eV (DD-r²SCAN and r²SCAN). Each charge's start came from a search of many sites, shapes and spins in r²SCAN and HSE06, on an earlier build. HSE06 relaxed those starts. To find two states that a downhill path joins, one charge's structure is then given the other charge and relaxed. Each method relaxed both states at those spins, and followed each along the line through the minima, with closed shells kept unpolarised. Lower electronic states were searched for at both minima's structures, and not at the other points. The points take a looser SCF tolerance than the default, which moved a test's energy by under 0.2 meV. Where the carrier leaves its orbital on the defect, the difference of the two curves is extended as a straight line. Levels have Kumagai and Oba's correction (Phys. Rev. B 89, 195205), and count from that method's own band edges. Cross-sections follow Alkauskas, Yan and Van de Walle (Phys. Rev. B 90, 075202), on each method's anharmonic curves. All take HSE06's electron–phonon coupling with the bands within 26 meV of the edge, uncorrected for the cell's charge, and a point charge's Sommerfeld factor at HSE06's harmonic mean mass. That analysis is by our own code. There is no spin–orbit coupling, dispersion term, vibrational entropy or narrowing of the gap by vibrations.", "lab_check": {"result": "This kind missed most of the marks that were set before it was compared with measurements. Only its levels passed. The figures are HSE06's, mostly for Si, Ge and GaN, and no gate oxide or silicon nitride was checked.", "levels": "Passed in HSE06 and DD-r²SCAN, and missed in the other two. 55 of 57 were found, and missed by 0.13 eV on average (10% of the gap), and by up to 0.67. DD-r²SCAN's missed by 0.13, HISS's by 0.18 and r²SCAN's by 0.28. Differences within a host missed by 0.14 eV, which is 90% of their mean size, though those over 0.2 eV had the right sign in 93% of pairs. The only three in oxides (Ga₂O₃ and ZnO) were all about 0.4 eV too shallow (34 to 71% of their depth). HSE06's gaps of GaN and AlN are 8% too narrow, and the other hybrids' 5 to 16% too wide. Oxides' gaps may be further off.", "relaxation_energies": "Missed. 20 were too large by 0.17 eV on average (53% of the measured mean), as an offset and not a factor, and the other hybrids' were larger still. In GaN about 0.07 eV of that comes from how the measured ones are defined. Changes within a host were good to 28%, and those over 0.1 eV had the right sign in 96% of pairs. Ten phonon energies were 37% too low, largely as they leave out the ions beyond the cell.", "light": "Missed. All 16 energies were too low, by 0.45 eV on average (17%; DD-r²SCAN's missed by 12% and HISS's by 11%) and by up to 1.3 in ZnO, though changes over 0.2 eV within a host all had the right sign. Ten widths in GaN were within 11% on average, but their order was unreliable.", "cross_sections": "Missed badly. 30 of 44 got a value. The 16 that release under three times their relaxation energy were off by a median factor of 10, and by up to 10⁵. The other 14 were off by a median factor of about 6,000, and by up to 10¹⁰ or more, nearly all too low, as were all 7 at attractive centres.", "barriers": "Missed. The cross-sections' own had a value for only 11, which missed by 0.02 eV on average, or as much as their size. Of the 16 classical barriers on the curves, 8 were under 0.1 eV, and the rest were 0.12 to 2.3 eV. So a high barrier or a small cross-section here doesn't show that the real capture is slow."}, "known_error": "A random sample, of 69 levels of 25 defects, was repeated in HSE06 in a cell about twice as large, at one k-point. In gaps over 2 eV the levels moved by 0.3% of the gap on average, the relaxation energies by 1.5% of their mean and the barriers by 5% of theirs. In narrower gaps those were 1.3%, 7% and 27%, the last mostly in a few cases. Cross-sections typically moved under twofold, but at worst by over 10⁵ (in Ge). By the later, fuller set of those repeats, about one in nine distances between the minima, and one in seven Huang–Rhys factors, moved by 10% or more. Searching 26 crossings in all coordinates changed their barriers by about 20% of their mean, and lowered 5 by over 0.1 eV. In a small cell, VASP's HSE06 repeated 172 sums of the two relaxation energies to 0.3% of their mean in the wider gaps, and to 0.5% in the narrower. In one more it ended in another electronic state, and was 55% higher. A barrier that rests on an extended curve is rough. Searching 61 defects again, with three times the random moves, found a lower state at 7 of their 183 stable charges (4%).", "definitions": "Q is the mass-weighted distance along the straight line from the higher charge's minimum (x = 0) to the lower's (x = 1). A charge's relaxation energy is its energy at the other's structure above its own minimum. Its phonon energy is from the cell's curvature along Q about that minimum, and its Huang–Rhys factor counts the phonons in its relaxation. A barrier on the curves is the least classical energy at which the two states meet, with the carrier at its band's edge. Tunnelling or a crossing off the line can make a real activation energy far lower, and a repulsive centre's field adds to it. Marcus's is (released − λ)²/4λ, for the mean relaxation energy λ, where the two are within twofold. A capture is inverted if it releases more than the final charge's relaxation energy. Light's energies are vertical ones, between the level and that band's edge. They're given where they lie in the gap and both charges keep the carrier on the defect, and don't show that it glows. A width is at half height, for a Gaussian. It takes one vibration along the line for all those in the cell, and so is narrower than they would give wherever soft and stiff ones both take part. A cross-section is for direct capture by many phonons alone, into one final structure, and is the coefficient over √(3kT/m), with the density-of-states mass. It leaves out capture through excited or hydrogen-like states, other vibrations, Auger capture and light, so a real one can be far larger. The carrier is taken to be in its band, though many oxides trap holes by themselves. A host's atom between the sites, with an empty site beside it, has sometimes just swung aside by about 1 Å, with its bonds whole. A small v is a vacancy.", "notes_with_values_in_HSE06_unless_they_name_another_method": ["Some of these results are doubtful; see the notes after them."], "band_gap_eV": {"HSE06": 1.14, "DD-r²SCAN": 1.15, "HISS": 1.42, "r²SCAN": 0.77}, "level_above_valence_band_eV": {"HSE06": 0.16, "DD-r²SCAN": 0.1, "HISS": 0.4, "r²SCAN": -0.06}, "distance_between_the_minima_u½Å": {"HSE06": 1.73, "DD-r²SCAN": 1.71, "HISS": 1.19, "r²SCAN": 1.52}, "longest_move_of_an_atom_Å": {"HSE06": 0.18, "DD-r²SCAN": 0.19, "HISS": 0.09, "r²SCAN": 0.17}, "states": [{"charge": 1, "net_spin_μB": 1, "structure_in_HSE06": "One Ni lies between the sites, with 5 Si at 2.26 to 2.38 Å and 1 Sn at 2.52 Å. One Sn lies on a 4-fold site of Si, with 4 Si at 2.51 to 2.66 Å and 1 Ni at 2.52 Å. Those two atoms are 2.52 Å apart.", "relaxation_energy_eV": {"HSE06": 0.1, "DD-r²SCAN": 0.08, "HISS": 0.11, "r²SCAN": 0.04}, "phonon_energy_meV": {"HSE06": 17, "DD-r²SCAN": 15, "HISS": 26, "r²SCAN": 12}, "Huang_Rhys_factor": {"HSE06": 5.7, "DD-r²SCAN": 5.1, "HISS": 4.4, "r²SCAN": 3.1}}, {"charge": 0, "net_spin_μB": 0, "structure_in_HSE06": "One Ni lies between the sites, with 5 Si at 2.24 to 2.36 Å and 1 Sn at 2.57 Å. One Sn lies on a 4-fold site of Si, with 4 Si at 2.51 to 2.59 Å and 1 Ni at 2.57 Å. Those two atoms are 2.57 Å apart.", "relaxation_energy_eV": {"HSE06": 0.09, "DD-r²SCAN": 0.08, "HISS": 0.11, "r²SCAN": 0.05}, "phonon_energy_meV": {"HSE06": 16, "DD-r²SCAN": 15, "HISS": 26, "r²SCAN": 13}, "Huang_Rhys_factor": {"HSE06": 5.8, "DD-r²SCAN": 5.2, "HISS": 4.3, "r²SCAN": 3.7}}], "electron_capture": {"reaction": "Sn_Si–Ni_i(+1) + e⁻ → Sn_Si–Ni_i(0)", "centre": "attractive", "energy_released_eV": {"HSE06": 0.98, "DD-r²SCAN": 1.05, "HISS": 1.02, "r²SCAN": 0.83}, "barrier_rests_on_an_extended_curve_in": "r²SCAN", "barrier_on_the_curves_eV": {"HSE06": "over 2.5", "DD-r²SCAN": "over 2.5", "HISS": "over 2.5", "r²SCAN": "over 2.5"}, "Marcus's_barrier_eV": {"HSE06": 2.05, "DD-r²SCAN": "over 2.5", "HISS": 1.82, "r²SCAN": "over 2.5"}, "emitted_light_eV": {"HSE06": 0.88, "DD-r²SCAN": 0.97, "HISS": 0.91}, "its_width_at_0_K_eV": {"HSE06": 0.09, "DD-r²SCAN": 0.08, "HISS": 0.12}, "absorbed_light_that_frees_the_carrier_eV": {"HSE06": 1.07, "DD-r²SCAN": 1.13, "HISS": 1.13}, "doubts_on_the_cross_section": "In HSE06 the capture releases over three times its relaxation energy, where one vibration gives far too little, and other routes usually take over. An attractive centre often captures much faster through its hydrogen-like states.", "direct_multiphonon_cross_section_at_300_K_cm²": {"HSE06": "under 1e-24", "DD-r²SCAN": "under 1e-24", "HISS": "under 1e-24", "r²SCAN": "under 1e-24"}, "in_HSE06": {"coupling_eV_per_u½Å": 0.013, "coupling_taken_at": "Sn_Si–Ni_i(+1)", "Sommerfeld_factor_at_300_K": 7.4}}, "hole_capture": {"reaction": "Sn_Si–Ni_i(0) + h⁺ → Sn_Si–Ni_i(+1)", "centre": "neutral", "energy_released_eV": {"HSE06": 0.16, "DD-r²SCAN": 0.1, "HISS": 0.4, "r²SCAN": -0.06}, "barrier_rests_on_an_extended_curve_in": "HSE06 and DD-r²SCAN", "barrier_on_the_curves_eV": {"HSE06": 0.01, "DD-r²SCAN": 0.0, "HISS": 0.2, "r²SCAN": 0.06}, "Marcus's_barrier_eV": {"HSE06": 0.01, "DD-r²SCAN": 0.0, "HISS": 0.19, "r²SCAN": 0.06}, "emitted_light_eV": {"HSE06": 0.07, "HISS": 0.29}, "its_width_at_0_K_eV": {"HISS": 0.13}, "absorbed_light_that_frees_the_carrier_eV": {"HSE06": 0.26, "DD-r²SCAN": 0.18, "HISS": 0.52}, "direct_multiphonon_cross_section_at_300_K_cm²": {"HSE06": 1.4e-14, "DD-r²SCAN": 1.6e-14, "HISS": 7.5e-17, "r²SCAN": 1.6e-17}, "its_range_among_the_hybrids_in_decades": 2.3, "in_HSE06": {"coupling_eV_per_u½Å": 0.016, "coupling_taken_at": "Sn_Si–Ni_i(+1)", "Sommerfeld_factor_at_300_K": 1.0, "coefficient_at_300_K_cm³_per_s": 2.1e-07, "cross_section_cm²": {"150 K": 1.7e-14, "450 K": 1.1e-14}, "its_activation_energy_near_300_K_eV": -0.01}}, "agreement_between_methods": {"the_level_lies": {"in the gap's lower half": "HSE06, DD-r²SCAN and HISS", "outside the gap": "r²SCAN"}, "the_lower_barrier_on_the_curves_is": {"the hole's": "HSE06, DD-r²SCAN, HISS and r²SCAN"}, "the_electron's_capture_is": {"inverted": "HSE06, DD-r²SCAN, HISS and r²SCAN"}, "the_hole's_capture_is": {"inverted": "HSE06, DD-r²SCAN and HISS", "not inverted": "r²SCAN"}, "range_of_λ_among_the_hybrids_as_percent_of_its_mean": 36}, "atoms_in_HSE06": {"orbital_that_takes_the_carrier": "By Löwdin's projections at x = 0.5 and one k-point, which can make like atoms differ, it has 44% on Ni1 (mostly d), 12% on Sn1 (mostly p) and 8% on Si1 (mostly p), and 7% on the half of the atoms that is furthest from the defect.", "bonds_and_near_distances_that_change_most_Å_from_+1_to_0": ["Si4–Sn1 2.662 → 2.591", "Si5–Sn1 2.662 → 2.591", "Si1–Si2 2.472 → 2.413", "Si3–Si1 2.472 → 2.414", "Ni1–Sn1 2.521 → 2.574", "Si1–Ni1 2.260 → 2.236"], "columns": "atom | place at x = 0, in Å from the defect's middle | move to x = 1, in Å | moments at x = 0 and 1, in μB", "nearest_atoms": ["Sn1 | 0.29 0.29 -1.19 | 0.00 0.00 0.03 | 0.09 0.00", "Ni1 | -0.29 -0.29 1.19 | 0.09 0.09 0.13 | 0.54 0.00", "Si1 | -1.09 -1.09 3.15 | -0.02 -0.02 0.00 | 0.07 0.00", "Si2 | -2.54 0.29 1.70 | 0.05 -0.03 0.01 | 0.01 0.00", "Si3 | 0.29 -2.54 1.70 | -0.03 0.05 0.01 | 0.01 0.00", "Si4 | -1.20 1.78 0.44 | 0.03 -0.03 -0.03 | 0.02 0.00", "Si5 | 1.78 -1.20 0.44 | -0.03 0.03 -0.03 | 0.02 0.00", "Si6 | 1.79 1.79 -2.54 | -0.01 -0.01 0.00 | 0.01 0.00", "Si7 | -1.21 -1.21 -2.55 | 0.01 0.01 0.01 | 0.00 0.00"]}, "curves_in_HSE06": {"columns": "x | Q in u½Å | the cell's energy in eV above its own minimum, of Sn_Si–Ni_i(+1) | of Sn_Si–Ni_i(0). Brackets mark a point that the curve leaves out, as one charge's electrons are changing their state there or before it, and a dash one that wasn't obtained.", "points": ["-4.78 | -8.29 | 2.568 | 3.351", "-3.52 | -6.09 | 1.397 | 2.026", "-2.36 | -4.08 | 0.614 | 1.091", "-1.19 | -2.05 | 0.149 | 0.451", "0.00 | 0.00 | 0.000 | 0.093", "0.25 | 0.43 | 0.006 | 0.052", "0.50 | 0.87 | 0.024 | 0.023", "0.75 | 1.30 | 0.055 | 0.006", "1.00 | 1.73 | 0.096 | 0.000", "2.22 | 3.85 | (0.445) | 0.142", "3.51 | 6.08 | (0.824) | 0.612", "4.74 | 8.21 | – | 1.457", "5.81 | 10.06 | – | 2.707"]}, "host_crystal": {"primitive_cell_Å": ["0.0000 2.7221 -2.7221", "-2.7221 -2.7221 0.0000", "0.0000 2.7221 2.7221"], "supercell_matrix": [[-3, -6, -3], [-3, 0, 3], [-3, 0, -3]], "nearest_image_Å": 16.3, "means_over_directions_in_HSE06": {"optical_permittivity": 11.22, "static_permittivity": 11.2}, "masses_of_one_band_and_valley_in_HSE06": {"electron": {"density_of_states": 0.32, "harmonic_mean": 0.26}, "hole": {"density_of_states": 0.57, "harmonic_mean": 0.22}}}, "notes_on_the_results": {"notes_with_values_in_HSE06_unless_they_name_another_method": ["In the search for starts this pair at 0 lay above its separated parts at every Fermi level, so there it isn't bound, and would last only while they can't move.", "In r²SCAN the level lies outside the gap, so one of the two charges would give up its carrier to a band.", "In r²SCAN the carrier's orbital reaches across much of the cell, so its values may depend on the cell's size."]}, "run_times": ["HSE06 relaxation and search for lower electronic states in our DFT code, 3 runs (217 atoms): 36 to 43 s each on one H100.", "HSE06 in our DFT code: both charges' relaxations, the points of both curves, and the searches for lower electronic states (217 atoms): 386 s on one H100.", "HSE06 relaxation of the perfect supercell, and band edges in the primitive cell, in our DFT code (216 atoms): 15 s on one H200.", "HSE06 electron–phonon couplings with the band edges in our DFT code (217 atoms): 238 s on one H100.", "DD-r²SCAN in our DFT code: both charges' relaxations, the points of both curves, and the searches for lower electronic states (217 atoms): 692 s on one H100.", "DD-r²SCAN relaxation of the perfect supercell, and band edges in the primitive cell, in our DFT code (216 atoms): 21 s on one H100.", "HISS in our DFT code: both charges' relaxations, the points of both curves, and the searches for lower electronic states (217 atoms): 459 s on one H100.", "HISS relaxation of the perfect supercell, and band edges in the primitive cell, in our DFT code (216 atoms): 27 s on one H200.", "r²SCAN in our DFT code: both charges' relaxations, the points of both curves, and the searches for lower electronic states (217 atoms): 4,194 s on 32 vCPUs (Intel Xeon).", "r²SCAN relaxation of the perfect supercell, and band edges in the primitive cell, in our DFT code (216 atoms): 62 s on 32 vCPUs (AMD EPYC)."]}